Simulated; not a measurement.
{"formula": "CoIn4", "space_group": "Im-3m", "property": "magnetocrystalline anisotropy and orbital moments", "method": {"name": "r²SCAN with spin–orbit coupling, by second variation with a local stand-in for r²SCAN's exchange–correlation kernel in the spins' response", "program": "dft", "known_error": "We haven't tested its orbital moments against measurements."}, "notes": ["Orbital moments are means over a site's atoms, within atomic spheres, in second variation, and positive where parallel to the atom's spin.", "The finest k-mesh has 343 points, with 73 empty bands and a smearing of 0.1 eV.", "The remaining notes are on the crystal's structure and ground state.", "r²SCAN puts the magnetic metals Cr, Fe and Co too low in energy beside many of their compounds, so one that has been made can seem unstable, most of all where that element is among its competing phases.", "r²SCAN can give a metal moments that are too large, or that the real one lacks, and can choose the wrong order."], "values": {"anisotropy_constant_MJ_per_m3": null, "spin_magnetisation_T": 0.16, "orbital_moments_μB": {"spins along a": {"Co": 0.092}}}, "structure": {"cell": {"a": 6.122}, "sites": [["Co", "2a", 0, 0, 0], ["In", "8c", 0.25, 0.25, 0.25]], "relaxed_in": "r²SCAN", "starting_structure": "a calculated one from the Alexandria database"}, "ground_state": {"method": "r²SCAN", "program": "dft", "energy_above_hull_meV_per_atom": 16, "magnetic_order": "ferromagnetic"}, "notes_on_the_results": {"notes": ["Spin–orbit coupling is added to the collinear state by second variation. In r²SCAN the spin moments within atomic spheres are Co 1.37 μB.", "The crystal and its order are cubic, so to second order in the coupling no direction is favoured. The fourth-order constant that is left isn't calculated. In a metal it is usually some hundredths of a MJ/m³, but can be much more where an atom has a large orbital moment."]}, "run_times": {"this_property": ["r²SCAN single point with force-theorem magnetic anisotropy (5 atoms, 7×7×7 k-mesh, spin-polarised): 22 s on 4 vCPUs (Intel Xeon)."]}}